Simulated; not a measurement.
{"material": "amorphous Sn₃₄Ga₃₃In₃₃ oxide", "nominal_atomic_percent": {"Ga": 12.36, "In": 12.36, "O": 62.55, "Sn": 12.73}, "how_its_cells_were_made": "The learned potential PET-MAD-S 1.6 cooled 6 melts of about 100 atoms (starting temperature 3600 to 4100 K) at 80 to 91 K/ps, with its pressure corrected to DFT's, to 45% of their starting temperature, and then to 300 K in a few ps. VASP, in r²SCAN+rVV10 without spin, then relaxed each glass's atoms and volume at 0 K. Springs kept the hot anions from pairing. So fast a quench leaves more disorder than a real glass has, and the composition may really crystallise or unmix.", "cell": "Number 3 of 6. One cell's values scatter about the glass's.", "atoms_in_the_cell": {"Ga": 12, "In": 12, "O": 62, "Sn": 13}, "structure": {"method": "A learned potential's quench, last relaxed in r²SCAN+rVV10 by our DFT code.", "cubic_cell_side_angstrom": 10.681, "positions_angstrom": {"Ga": [[5.03, 9.15, 9.63], [5.4, 0.32, 1.46], [8.1, 2.79, 6.22], [1.98, 4.05, 0.04], [1.06, 7.14, 9.8], [10.61, 1.49, 0.02], [3.09, 7.13, 4.81], [3.53, 4.19, 4.41], [9.95, 0.97, 7.87], [0.2, 7.95, 3.69], [4.61, 2.46, 9.91], [5.68, 9.56, 4.25]], "In": [[8.34, 9.03, 1.76], [6.29, 7.6, 6.85], [9.6, 3.98, 8.82], [8.93, 9.81, 5.39], [0.77, 2.05, 5.41], [2.4, 0.84, 8.44], [6.84, 3.88, 0.83], [2.54, 8.25, 7.42], [8.84, 1.51, 3.0], [7.49, 5.09, 3.76], [7.67, 0.66, 10.08], [5.84, 4.07, 7.21]], "O": [[1.66, 4.1, 4.95], [1.7, 2.49, 7.25], [2.76, 7.07, 9.13], [5.28, 7.36, 10.21], [3.13, 2.5, 0.3], [2.91, 6.33, 6.49], [6.57, 3.71, 5.18], [6.05, 9.54, 0.64], [4.97, 0.7, 5.32], [9.82, 7.64, 2.18], [0.24, 0.0, 5.55], [9.66, 7.78, 5.14], [7.21, 2.97, 2.72], [3.54, 5.27, 0.63], [1.73, 3.8, 2.15], [6.23, 0.35, 3.08], [8.44, 4.63, 10.46], [1.48, 9.28, 3.05], [7.9, 1.41, 4.93], [6.69, 2.08, 7.32], [7.23, 6.37, 5.42], [10.51, 2.51, 3.59], [3.66, 5.87, 3.61], [0.14, 5.24, 7.48], [8.27, 7.43, 7.65], [4.35, 1.48, 8.39], [4.27, 2.9, 3.28], [8.96, 1.94, 9.13], [9.43, 4.74, 4.89], [8.97, 10.15, 7.5], [5.98, 1.74, 0.36], [9.22, 4.87, 2.35], [1.59, 8.13, 5.3], [8.12, 4.43, 7.31], [0.94, 5.65, 0.45], [1.23, 0.77, 1.22], [2.31, 1.25, 4.17], [9.87, 6.9, 9.77], [7.66, 7.3, 0.78], [6.54, 8.35, 3.1], [0.66, 8.43, 8.41], [6.18, 5.46, 2.11], [3.37, 10.01, 10.05], [5.54, 4.05, 9.71], [1.43, 8.04, 0.71], [6.41, 10.28, 8.85], [4.01, 8.82, 4.68], [3.97, 3.89, 6.18], [3.8, 7.98, 1.83], [9.82, 2.38, 6.73], [9.06, 10.13, 3.32], [4.75, 8.84, 7.71], [6.75, 9.49, 5.84], [0.45, 3.17, 10.13], [2.69, 10.26, 6.81], [1.11, 6.31, 3.3], [3.7, 0.26, 2.07], [8.91, 9.66, 10.4], [0.52, 0.5, 9.17], [5.39, 5.97, 7.8], [9.0, 1.35, 0.96], [2.86, 4.36, 8.93]], "Sn": [[2.44, 6.47, 1.78], [9.39, 8.62, 8.79], [5.63, 0.31, 7.16], [2.11, 4.49, 7.04], [0.2, 4.46, 3.45], [5.76, 7.39, 1.52], [2.14, 10.05, 4.85], [4.27, 5.79, 9.46], [9.12, 6.1, 6.33], [2.38, 9.68, 1.18], [5.96, 2.06, 4.16], [2.58, 1.97, 2.29], [9.33, 6.16, 0.85]]}}, "density": {"method": "The volume that VASP's r²SCAN+rVV10 gave after the learned potential's quench.", "known_error": "It was 4% from the measured density (root mean square) in 45 oxide glasses and dense films.", "g_per_cm3": 6.47}, "thermal_conductivity": {"method": "Calculated by the harmonic theory of Allen and Feldman, in r²SCAN+rVV10 without spin, by our plane-wave PAW DFT code. That relaxed the cell's atoms again at its volume, to 0.003 eV/Å, and found its force constants by perturbation theory, at 500 eV and Γ. They were interpolated to 4×4×4 wavevectors, with the long-ranged forces of the Born charges. A mode's diffusivity sums its couplings to the others by the heat flux, and we gave that sum's delta function a Gaussian's standard deviation of 1.1 meV, which is four spacings of the lower half of the modes. The modes have Bose–Einstein statistics, and the structure is frozen at every temperature. Anharmonicity, the long free paths of sound waves, any electrons' heat and a film's interfaces are left out.", "known_error": "It usually reads low, and it failed its check on films. For about 55 bulk oxide glasses at room temperature, it gave a median 0.8 of the measured value, and 0.65 to 1.1 for eight in ten. About a quarter of those were measured as diffusivities, which we multiplied by our own heat capacities. For 19 oxide and nitride films the median was 0.8 too, but that range was 0.5 to 1.6, and it predicted the changes between one laboratory's films no better than assuming none. In–Zn and In–Ga–Zn oxides read 0.45 to 0.75, and no oxide of Hf or Zr could be checked. Other temperatures are nearly unchecked, and the cold values can be much lower still, as Si₃N₄'s was at 100 K.", "at_300_k_w_per_m_k": 0.827, "along_x_y_and_z_at_300_k_w_per_m_k": [0.768, 0.868, 0.844], "by_temperature_w_per_m_k": {"100 K": 0.444, "150 K": 0.595, "200 K": 0.7, "250 K": 0.774, "300 K": 0.827, "400 K": 0.891, "500 K": 0.927, "600 K": 0.948}}, "dielectric_response": {"method": "Perturbation theory in r²SCAN+rVV10 by our DFT code, on a shifted 2×2×2 mesh, with the ions' part from the harmonic modes at Γ. One soft mode can dominate that part in a cell.", "known_error": "These weren't themselves checked against measurements. In 356 oxide cells both constants were a median 2% above those of a method in VASP, whose static constant erred by about 25% against measured oxides. That one was 1.6 to 1.8 times too high for five of nine films with much La or Zr, and only 0.4 to 0.6 of the four highest measured constants, those of Nb₂O₅, SrTa₂O₆, LaLuO₃ and a bismuth borate.", "electronic_dielectric_constant": 4.25, "static_dielectric_constant": 14.8, "mean_born_charges_e": {"Ga": 3.0, "In": 3.35, "O": -2.1, "Sn": 4.14}}, "run_times": ["r²SCAN+rVV10 relaxation, perturbation theory with a field and Allen–Feldman sums in our DFT code (99 atoms): 691 s on 16 vCPUs (AMD EPYC)."]}